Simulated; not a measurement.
{"formula": "HfNb2Zn", "space_group": "P4/mmm", "property": "optical response and colour of a metal", "method": {"name": "r²SCAN", "program": "dft", "known_error": "In our tests on 21 metals, its reflectance near 633 nm missed the measured one by 4 percentage points in the median, but by 19 to 28 in copper, TiN and AuAl₂, and in an earlier test by 38 in VN."}, "notes": ["The spectrum is that of independent particles, without local fields or spin–orbit coupling. The free electrons' damping isn't calculated, but taken as 0.1 eV. The transitions between bands are smeared by 0.1 eV, and their lifetimes, which would smooth peaks and dips, are left out.", "A reflectance is a flat surface's at normal incidence, and the colour is that of its mirror reflection in daylight. They and ε are means over polarisations. The film is free-standing and has that mean ε, and the sunlight is AM1.5G. The sphere is far smaller than the wavelength, and a value for a range is a mean over photon energy. The dip is the lowest clear local minimum from 390 to 750 nm, and its place is only rough.", "The lowest plasmon is taken as the first energy at which ε₁ rises through zero with an ε₂ under 2, or under 5 if that zero is sharp. The strongest peak of energy loss can lie far higher. Over 8 eV ε₁ often grazes zero, so the plasmon can be many eV wide, and another zero could have counted. Its energy hasn't been tested against measurement."], "structure": {"cell": {"a": 3.976, "c": 4.524}, "sites": [["Hf", "1a", 0, 0, 0], ["Nb", "2e", 0, 0.5, 0.5], ["Zn", "1c", 0.5, 0.5, 0]], "relaxed_in": "r²SCAN", "starting_structure": "a calculated one from the Alexandria database"}, "values": {"unscreened_plasma_energy_of_free_electrons_eV": 4.45, "polarisation_of_plasmon_and_onset": "none, as they are those of the mean ε", "lowest_plasmon_eV": 18.02, "interband_onset_eV": null, "reflectance_percent": {"450 nm": 57, "550 nm": 57, "633 nm": 60, "650 nm": 60}, "permittivity_at_633_nm": {"ε1": -3.0, "ε2": 26}, "dip_in_reflectance": {"wavelength_nm": 520, "reflectance_percent": 55}, "interband_ε2": {"0.5 eV": 96, "0.75 eV": 79, "1 eV": 49, "1.25 eV": 33, "1.5 eV": 29, "2 eV": 25, "3 eV": 20, "5 eV": 8.9}, "plasmonic_quality_−ε1/ε2_at_633_nm": 0.12, "colour_CIELAB": {"L*": 80, "a*": 2, "b*": 1, "C*": 2}, "sunlight_absorbed_by_an_opaque_piece_percent": 37, "daylight_through_a_10_nm_film_percent": 19, "width_of_hyperbolic_range_eV": 0.0, "absorption_of_a_small_sphere_in_water_um2_per_um3": {"400 to 700 nm": 12, "700 to 1350 nm": 4.3}, "mean_interband_ε2_from_800_to_2500_nm": 54}, "ground_state": {"method": "r²SCAN", "program": "dft", "energy_above_hull_meV_per_atom": 81, "magnetic_order": "none"}, "notes_on_the_results": {"notes": ["The free electrons' plasma energy is 4.45 eV (4.4 across c and 4.5 along c). With the transitions between bands, the lowest plasmon lies at 18.02 eV, where the mean ε₁ rises through zero and ε₂, with the free electrons' part, is 0.64.", "The mean ε₂ of the transitions between bands is already over 1 at 0.3 eV, the lowest energy that is looked at, so no onset is given. A clear window, in which it stays under 1 just above the plasmon, is looked for only where the plasmon lies under 5 eV.", "At 633 nm, by axis, ε is −6.2 + 25i across c and 3.5 + 26i along c. Depending on the polarisation, it reflects 62% across c and 56% along c, a contrast of 6 points.", "The absorption of a small sphere of it in water has no strong, clear peak between 0.5 and 5 eV, but rises to 59 μm² per μm³ by 5 eV. The sphere's plasmon needs ε₁ near −3.5 and a small ε₂.", "From 1.46 eV to 3.09 eV, ε₁ is negative for one polarisation and positive for another, and that is the widest of several such stretches. But to count as hyperbolic it has to be larger in size than ε₂ in both, and no such range is 0.05 eV wide. Within that stretch it comes nearest at 2.69 eV, where ε is −6.0 + 20i across c and 6.7 + 22i along c."]}, "run_times": {"this_property": ["r²SCAN single point with independent-particle optics (4 atoms, 810 k-points, 405-point k-mesh for the optics, 70 bands, k·p interpolation between the k-points): 64 s on 4 vCPUs (Intel Xeon)."]}}